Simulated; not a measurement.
{"formula": "AgIn2", "space_group": "I4/mcm", "property": "phonon-limited electrical resistivity", "method": {"name": "Harmonic phonons and their coupling to the electrons by linear response in r²SCAN, without spin–orbit coupling, and then the Boltzmann equation, whose result our own script scales to the converged plasma energy", "program": "dft", "known_error": "In our tests it gave 0.35 to 1.6 times the measured resistivities of 37 compounds, and typically 0.85 times."}, "notes": ["The mesh of phonons stands for a supercell 11 Å wide. The electrons' smearing of 0.4 eV, with which the phonons were calculated, can hide a weak charge-density wave. For the sums over the Fermi surface, the phonons and their coupling were interpolated onto a much denser mesh.", "The resistivity that is given without an axis is the inverse of the conductivity's mean over directions, the mean free path is a mean too, and the plasma energy a root mean square.", "The mean free path isn't scaled to the converged plasma energy, and its convergence with the mesh for the Fermi surface wasn't checked. With an eighth of the points on the mesh for the Fermi surface, the resistivity comes out within 1%, and the wire's differs by under 1%. The full mesh's density of states is within 3% of the converged one. The phonons' own mesh wasn't refined.", "In our tests on 20 superconductors, λ in r²SCAN was typically 1.5 times the value inferred from experiment.", "The remaining notes are on the crystal's structure and ground state.", "A real form can lie above another if it is made at high pressure or temperature. DFT can also misrank two forms, as r²SCAN puts rutile above anatase, and hcp Co above bcc."], "structure": {"cell": {"a": 6.895, "c": 5.658}, "sites": [["Ag", "4a", 0, 0, 0.25], ["In", "8h", 0.1548, 0.6548, 0]], "relaxed_in": "r²SCAN", "starting_structure": "a measured one from the Crystallography Open Database"}, "values": {"resistivity_300K_microohm_cm": 13, "resistivity_by_axis_300K_microohm_cm": {"a": 13, "c": 14}, "resistivity_rise_300K_percent_per_K": 0.34, "resistivity_77K_microohm_cm": 3.0, "resistivity_of_8nm_wire_along_best_of_three_axes_300K_microohm_cm": 25, "current_weighted_mean_free_path_300K_nm": 8.0, "drude_lifetime_300K_fs": 5.6, "electronic_thermal_conductivity_by_wiedemann_franz_300K_W_per_m_K": 56, "plasma_energy_eV": 8.2, "plasma_energy_by_axis_eV": {"a": 8.3, "c": 8.0}, "root_mean_square_fermi_speed_1e6_m_per_s": 1.25, "states_of_both_spins_at_fermi_level_per_eV_per_atom": 0.37, "electron_phonon_coupling_lambda": 0.8, "transport_electron_phonon_coupling": 0.74, "phonon_energy_below_which_half_of_the_transport_coupling_lies_meV": 6.3, "phonon_energy_below_which_half_of_the_resistivity_at_77K_lies_meV": 6.0}, "ground_state": {"method": "r²SCAN", "program": "dft", "energy_above_hull_meV_per_atom": 19, "magnetic_order": "none"}, "notes_on_the_results": {"notes": ["In μΩ cm, the resistivity is 1207 times the transport coupling, λ_tr, over the square of the plasma energy in eV, times 0.99 for how fully 300 K excites the phonons, and times 0.99 for the rest: the current favours the states that scatter least, and the bands change within kT of the Fermi level. The rise with temperature and the value at 77 K are by Ziman's formula, which at 77 K lay 10 to 80% above the full Boltzmann equation in our tests.", "The wire is a square one along c, the best of three directions at right angles, whose walls scatter every electron diffusely. Wires in other directions may differ: in our two tests on cubic metals, they gave up to 7% more in NiAl, and about twice as much in ReO₃.", "The remaining notes are on the crystal's structure and ground state.", "The crystal lies 19 meV per atom above another structure of this formula, one built by analogy with a form of AuIn₂, in space group Fm-3m."]}, "run_times": {"this_property": ["r²SCAN single point, 2 runs (6 atoms): 4 s (4×4×4 k-mesh) and 8 s (9×9×9 k-mesh) on 4 vCPUs (AMD EPYC).", "r²SCAN relaxation (6 atoms, 7×7×7 k-mesh, 5 steps): 10 s on 4 vCPUs (AMD EPYC).", "r²SCAN relaxation (6 atoms, 9×9×9 k-mesh, 4 steps): 7 s on 16 vCPUs (Intel Xeon).", "r²SCAN DFPT electron–phonon coupling with its ground state, Boltzmann resistivity and Eliashberg equations (6 atoms, 6×6×6 k-mesh, 2×2×2 q-mesh, 16×16×16 fine k- and q-mesh): 20 min on 16 vCPUs (Intel Xeon).", "Together these used 5.3 vCPU-hours."]}}